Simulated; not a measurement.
{"formula": "YFe7Co5", "space_group": "Imm2", "property": "orbital make-up of the electronic states", "method": {"name": "r²SCAN, with Löwdin's projections of the states", "program": "our DFT code", "known_error": "In our tests on 61 crystals, our DFT code and VASP agreed within 0.05 eV on a centre and 1 point on a share nine times in ten, but another choice of orbitals often changes a share by 10 to 60% of itself, and typically moves a centre by 0.1 eV, or by 0.3 for an early metal's d and 0.7 for a metal's p."}, "notes": ["Our DFT code projects the states on free atoms' orbitals, made orthogonal by Löwdin's method, and our own script averages over energy, so counts and shares are approximate.", "A shell's centre is the mean energy of the middle 80% of its filled states, over all its element's atoms, and its marks are the means around their 10% and 90% points. Its count includes its share of the bonds, so a formally empty shell has one too.", "Energies are from the Fermi level, and states are counted down to −12 eV, or −17 for Y 4d. A shell may have gaps between its marks, so its centre is a mean and needn't be a level. Weight in a distant band can pull a mark far out, and the centre too.", "Densities of states are of both spins, and are converged to about 5%, except beside narrow peaks and in dips. Those at the Fermi level are averaged over about 0.1 eV, so beside a steep edge they take in its tail.", "The rest of the states lies in shells that aren't named, such as most elements' outer s, or in no orbital, as between the atoms. Most metals' empty p shells aren't projected on, so their neighbours' counts and shares take in part of that weight.", "The d shell of Y is wide enough to take in part of the neighbours' states, so its weight in the filled states and at the Fermi level can be too high.", "The remaining notes are on the crystal's structure and ground state.", "r²SCAN puts the magnetic metals Cr, Fe and Co too low in energy beside many of their compounds, so one that has been made can seem unstable, most of all where that element is among its competing phases.", "r²SCAN can give a metal moments that are too large, or that the real one lacks, and can choose the wrong order."], "structure": {"cell": {"a": 4.685, "b": 8.406, "c": 8.434}, "sites": [["Y", "2a", 0, 0, 0], ["Fe", "2a", 0, 0, 0.3578], ["Fe", "2a", 0, 0, 0.6397], ["Fe", "2b", 0, 0.5, 0.2705], ["Fe", "4d", 0, 0.2739, 0.5011], ["Fe", "4d", 0, 0.3595, 0.9997], ["Co", "2b", 0, 0.5, 0.7318], ["Co", "8e", 0.2498, 0.2494, 0.2509]], "relaxed_in": "r²SCAN", "starting_structure": "a calculated one from the Alexandria database"}, "values": {"filled_shells": {"Y 4d": {"electrons_per_atom": 2.4, "centre_eV": -2.66, "lower_mark_eV": -5.3, "upper_mark_eV": -0.6}, "Fe 3d": {"electrons_per_atom": 6.7, "centre_eV": -2.86, "lower_mark_eV": -4.8, "upper_mark_eV": -1.1}, "Co 3d": {"electrons_per_atom": 7.8, "centre_eV": -2.88, "lower_mark_eV": -4.8, "upper_mark_eV": -1.3}}, "states_at_the_fermi_level_per_eV_per_atom": 0.63, "mean_states_per_eV_per_atom_in_ranges_from_the_fermi_level": {"−1.5 to 0 eV": 0.79, "−0.3 to 0 eV": 0.59, "0 to 0.3 eV": 0.72, "0 to 1.5 eV": 0.93}, "shares_at_the_fermi_level_percent": {"Fe 3d": 44, "Co 3d": 35, "Y 4d": 5, "the rest": 16}, "states_at_the_fermi_level_per_eV_per_atom_of_its_element": {"Y 4d": 0.4, "Fe 3d": 0.52, "Co 3d": 0.57}}, "ground_state": {"method": "r²SCAN", "program": "our DFT code", "energy_above_hull_meV_per_atom": 85, "magnetic_order": "ferromagnetic"}, "notes_on_the_results": {"notes": ["Within 1.5 eV of the Fermi level the density of states, per eV and atom and averaged over about 0.1 eV, is highest (1.48) at the lower end of that range. Within 1.5 eV of the Fermi level it is lowest (0.40) at −0.55 eV."]}, "run_times": {"this_property": ["Our DFT code, r²SCAN single point with density of states (13 atoms, 9×9×9 k-mesh, 16×16×16 k-mesh for the density of states, spin-polarised): 5.3 min on 16 vCPUs (Intel Xeon)."]}}